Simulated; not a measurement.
{"formula": "Zn2GeO4", "space_group": "R-3", "property": "elastic stiffness", "method": {"name": "r²SCAN, from the stresses under strains of about 1% with the atoms relaxed, at 0 K", "program": "dft", "known_error": "In our tests of r²SCAN on semiconductors and insulators without moments, the bulk modulus was typically 6% from the measured one (167 crystals), and the shear modulus 4%, mostly too high (57)."}, "notes": ["The constants are the independent ones, in Voigt's notation, with x along a and y in the plane of a and b.", "The first three moduli are a polycrystal's, as Hill's means of Reuss's and Voigt's bounds, and they give the sound speeds and the Debye temperature. The hydrostatic bulk modulus is a single crystal's, in the limit of zero pressure. The minimum conductivity is Cahill's estimate of what vibrations alone would carry in the same solid fully disordered, at high temperature, and isn't the crystal's.", "An elastically stable crystal can still have unstable vibrations.", "The remaining notes are on the crystal's structure and ground state.", "A real form can lie above another if it is made at high pressure or temperature. DFT can also misrank two forms, as r²SCAN puts rutile above anatase, and hcp Co above bcc.", "The gap in r²SCAN is typically 20 to 30% too narrow, by our tests."], "caution": "The crystal's structure or ground state is in some doubt; see the notes after the results.", "structure": {"cell": {"a": 14.25, "c": 9.515}, "sites": [["Zn", "18f", 0.0215, 0.2118, 0.0843], ["Zn", "18f", 0.0244, 0.2153, 0.4172], ["Ge", "18f", 0.0197, 0.2143, 0.7499], ["O", "18f", 0.0026, 0.3279, 0.7484], ["O", "18f", 0.0844, 0.2089, 0.9037], ["O", "18f", 0.0878, 0.2107, 0.5976], ["O", "18f", 0.1015, 0.214, 0.2501]], "relaxed_in": "r²SCAN", "starting_structure": "a measured one from the Crystallography Open Database"}, "values": {"bulk_modulus_GPa": 122, "shear_modulus_GPa": 29.9, "young_modulus_GPa": 83.0, "poisson_ratio": 0.39, "elastically_stable": true, "elastic_constants_GPa": {"C11": 158, "C12": 108, "C13": 87.9, "C33": 225, "C44": 24.5, "C14": 0.5, "C15": -0.3}, "density_g_per_cm3": 4.78, "hydrostatic_bulk_modulus_GPa": 122, "bulk_modulus_bounds_GPa": [122, 123], "shear_modulus_bounds_GPa": [27.9, 31.9], "universal_anisotropy_index": 0.72, "bulk_over_shear_modulus": 4.09, "young_moduli_along_x_y_z_GPa": [79.5, 79.5, 167], "linear_compressibilities_along_x_y_z_per_TPa": [3.09, 3.09, 2.03], "longitudinal_sound_speed_km_per_s": 5.83, "transverse_sound_speed_km_per_s": 2.5, "mean_sound_speed_km_per_s": 2.83, "debye_temperature_K": 356, "minimum_lattice_thermal_conductivity_W_per_m_K": 1.1}, "measured": ["Measured: bulk modulus 117.8 GPa (powder, 295 K, synchrotron X-ray diffraction in a diamond anvil cell).", "Measured: density 4.823 g/cm³ (R-3).", "Measured: density 4.82 g/cm³ (hexagonal)."], "ground_state": {"method": "r²SCAN", "program": "dft", "energy_above_hull_meV_per_atom": 8, "magnetic_order": "none"}, "notes_on_the_results": {"notes": ["The remaining notes are on the crystal's structure and ground state.", "The crystal lies 8 meV per atom above another structure of this formula, one from Alexandria in space group P4_122."]}, "run_times": {"this_property": ["r²SCAN relaxation in a fixed cell for the elastic constants, 5 runs (42 atoms, 32 k-points): from 54 s (3 steps) to 6.2 min (5 steps) on 16 vCPUs, summing to 14 min."]}}